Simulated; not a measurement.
{"material": "amorphous SiO₂/largely crystalline HfO₂ with an oxide layer of 75% Ra and 25% Ta", "family": "dipole layers between amorphous silica and largely crystalline hafnia", "design": {"dopant": "Ra", "codopant": "Ta", "share": 25}, "added_cations_1e14_per_cm2": {"Ra": 5.44, "Ta": 1.81}, "method": "Learned potentials made this structure. NEP89 quenched the two films, and PET-MAD relaxed them, and then, with every mass set to 25 u, melted the middle of the stack at 5000 K, held it at 3200 K for 4.5 ps, cooled it to 1400 K in 9 ps and then to 100 K, and relaxed it. r²SCAN at 500 eV (PAW, Γ point, dipole correction) then relaxed it for up to 12 steps, towards 0.12 eV/Å. Atoms tagged 0 stayed where the potentials put them, and those tagged 2 moved as one body. The undoped stacks' and crystalline oxides' values were calculated beforehand in the DFT code, with the same PAW files. A threshold shift is the vacuum step of a blank, which is the same stack with a layer of HfO₂, less this stack's.", "check_against_measurements": "This method missed its check: for six elements, differences between mean shifts were 0.32 V off, where 0.25 was allowed and predicting no change gives 0.44. That supports a large change's direction, and not its size. The other quantities are unchecked. No measured shift was compared for Ra.", "limits": "There is no silicon channel, gate metal or fixed charge, and the layer was put at the interface by hand. The potentials have no explicit long-range electrostatics. PET-MAD's energies favour large dipoles more than r²SCAN's do, so it probably exaggerates differences between layers. The slab's free faces can set its gap. The melt's height is fixed by an assumed volume for each oxide, which the added thickness mostly repeats.", "note": "This is one small glass. Its step scatters from glass to glass by 0.6 to 1.2 V, depending on the layer, so only the mean of many is a prediction. A state's shares are as the DFT code divides it among the atoms, and another division would give other shares.", "zero_of_the_shifts": "The blank only adds HfO₂ to HfO₂, which should shift nothing, yet its vacuum step lies 0.26 ± 0.05 V from that of the stack with no layer, for an unknown cause. So the zero of these shifts is unsure by about that much, and those from the blank were mostly more negative than the measured ones.", "threshold_shift_of_all_cells_V": {"mean": -0.951, "standard_error": 0.089, "cells": 128, "mean_from_the_stack_with_no_layer": -0.686}, "r2SCAN": {"vacuum_step_hafnia_less_silica_eV": -2.64, "slab_gap_eV": 2.458, "highest_filled_state_shares": {"Si": 0.02, "O": 0.95, "Hf": 0.0, "Ra": 0.03, "Ta": 0.0}, "lowest_empty_state_shares": {"Si": 0.0, "O": 0.39, "Hf": 0.61, "Ra": 0.0, "Ta": 0.0}, "threshold_shift_V": 1.161, "largest_force_left_eV_per_angstrom": 0.179, "dopants": {"Ra": {"effective_coordination_number": 6.32, "oxygen_bond_angstrom": 2.852, "share_of_its_oxygens_on_Si": 0.52, "share_of_its_oxygens_on_Hf": 0.37}, "Ta": {"effective_coordination_number": 4.39, "oxygen_bond_angstrom": 1.895, "share_of_its_oxygens_on_Si": 0.4, "share_of_its_oxygens_on_Hf": 0.3}}, "Si_O_Si_bridges": 43, "oxygens_on_one_Si": 10, "O_O_bonds": 0}, "structure_from_the_learned_potentials": {"cell_angstrom": [10.5, 10.5, 30.0], "elements": "Si O Si O O O O O O Si O O Si O O O Si O O O Si O O O Si O O O O O Si O Si Si Si Si Si Si O O O O O Si Si O O O Si O O Si O Si Si O O Si O Si O O O O Si O O O O O Si O O Hf O O O O O O O O Hf Hf O Hf O O Hf O O O O O O O O O Hf Hf Hf Hf Hf Hf Hf O Hf O O O O O Hf Hf Hf Hf O O O Hf O O O Hf O O O Hf O O O O O Hf Hf O O O O Hf O Hf O O Ra O O O Ta Ta Ra Ra Ra O O O O O O Ra O O Ra", "tags": "0010100110000100011111110000010100001110001101101101011001100100011011102112212211121121212121122212121112211112112122112222112222121221121212211111111111111111111", "positions_angstrom": [[4.132, 8.754, 5.897], [2.688, 8.373, 5.195], [10.211, 3.142, 11.69], [7.721, 10.191, 6.258], [8.837, 8.169, 12.3], [3.812, 10.216, 6.504], [1.936, 1.716, 6.015], [3.919, 2.879, 10.148], [3.414, 8.696, 12.607], [5.612, 3.394, 6.608], [0.353, 2.418, 8.105], [10.269, 0.332, 6.611], [8.254, 7.881, 8.432], [9.433, 2.914, 10.281], [8.756, 3.938, 7.867], [3.432, 5.638, 8.315], [9.342, 2.672, 8.698], [3.914, 4.077, 15.102], [1.988, 6.487, 12.087], [6.417, 2.266, 10.572], [3.307, 7.385, 11.68], [5.736, 4.813, 10.367], [7.063, 10.251, 11.381], [1.297, 6.082, 9.619], [0.407, 1.832, 6.566], [3.043, 1.366, 8.284], [9.001, 9.326, 8.415], [4.945, 4.82, 6.185], [0.233, 7.231, 5.516], [10.146, 6.897, 14.413], [9.237, 6.753, 5.955], [3.236, 7.753, 10.099], [8.638, 3.799, 6.24], [2.546, 6.866, 8.94], [3.883, 5.871, 6.76], [1.753, 7.31, 6.042], [0.919, 5.684, 11.106], [5.894, 0.833, 11.286], [2.386, 0.517, 13.363], [9.83, 2.774, 5.739], [2.514, 5.866, 5.865], [5.71, 3.415, 8.213], [0.282, 1.715, 12.277], [5.336, 4.607, 14.567], [7.04, 8.724, 6.039], [5.491, 1.082, 12.843], [9.291, 3.651, 12.866], [8.46, 1.379, 8.22], [5.452, 3.324, 9.803], [2.112, 0.884, 10.682], [4.424, 7.41, 6.785], [8.52, 6.911, 11.364], [5.634, 8.903, 5.234], [5.827, 5.437, 11.832], [1.366, 0.528, 12.058], [9.16, 6.843, 7.578], [8.917, 5.226, 5.527], [3.416, 1.35, 9.85], [8.011, 7.314, 9.9], [3.354, 1.25, 6.716], [6.888, 8.104, 7.56], [9.877, 6.049, 11.347], [7.098, 3.296, 5.943], [4.581, 2.198, 6.204], [8.854, 0.055, 7.37], [6.52, 3.575, 15.23], [4.636, 0.375, 10.294], [1.863, 7.658, 7.662], [7.265, 6.15, 12.058], [4.712, 6.633, 11.958], [2.833, 9.531, 13.923], [8.114, 7.74, 5.292], [9.176, 1.618, 24.751], [6.858, 1.568, 19.214], [8.344, 5.066, 21.038], [6.368, 1.615, 24.801], [9.177, 5.12, 24.748], [0.087, 8.63, 21.2], [1.438, 3.366, 22.989], [3.933, 8.616, 24.752], [2.766, 8.562, 21.192], [9.28, 3.652, 16.091], [1.351, 8.495, 19.635], [10.472, 10.364, 24.378], [5.722, 3.289, 19.539], [4.104, 3.593, 20.711], [3.928, 1.622, 24.747], [5.385, 5.219, 21.079], [7.805, 1.617, 23.278], [5.146, 0.621, 19.391], [3.969, 6.866, 22.792], [8.002, 8.596, 21.13], [9.183, 8.618, 24.752], [6.969, 1.796, 17.22], [2.817, 7.066, 19.093], [3.925, 5.12, 24.752], [6.366, 5.116, 24.802], [3.962, 3.373, 22.792], [6.779, 5.135, 19.538], [5.222, 6.867, 24.378], [6.659, 8.51, 19.211], [2.556, 5.118, 23.276], [9.384, 3.165, 20.612], [9.298, 7.013, 20.764], [4.164, 6.892, 20.68], [6.688, 3.367, 22.988], [10.474, 6.867, 24.373], [3.013, 3.532, 19.004], [0.616, 9.607, 12.127], [10.477, 1.382, 20.311], [0.493, 3.73, 19.586], [9.214, 3.366, 22.794], [1.744, 5.233, 18.906], [1.676, 1.89, 19.142], [7.804, 5.117, 23.278], [3.871, 10.316, 20.664], [9.216, 10.365, 22.794], [1.118, 5.117, 24.799], [7.991, 6.917, 19.226], [9.338, 10.194, 20.536], [1.117, 1.616, 24.805], [6.374, 8.618, 24.803], [6.691, 10.366, 22.986], [5.217, 3.367, 24.376], [7.801, 10.269, 19.183], [2.368, 10.301, 19.297], [6.692, 6.868, 22.991], [5.224, 10.365, 24.376], [1.441, 10.367, 22.99], [3.967, 10.364, 22.795], [10.228, 9.329, 18.831], [9.217, 6.868, 22.792], [5.19, 8.719, 20.609], [2.56, 8.618, 23.278], [2.554, 1.617, 23.278], [3.036, 1.736, 21.045], [2.797, 5.192, 21.046], [1.444, 6.869, 22.984], [6.978, 5.158, 17.481], [10.468, 3.366, 24.378], [1.726, 1.782, 17.289], [7.809, 8.617, 23.279], [1.124, 8.615, 24.801], [5.464, 6.685, 19.092], [4.225, 7.276, 16.586], [4.013, 9.599, 15.002], [9.142, 9.542, 14.673], [8.202, 3.353, 18.959], [10.25, 8.555, 13.613], [7.641, 3.554, 16.798], [6.277, 8.812, 13.329], [1.025, 4.504, 14.799], [7.975, 1.653, 13.621], [1.602, 5.565, 17.054], [6.44, 8.596, 17.306], [1.552, 8.738, 14.501], [5.552, 4.321, 12.949], [7.988, 1.626, 21.049], [1.03, 4.11, 11.468], [4.066, 1.573, 16.121], [0.305, 6.591, 19.529], [5.688, 6.147, 14.857], [8.987, 7.692, 16.741]]}, "structure_after_r2SCAN": {"cell_angstrom": [10.5, 10.5, 30.0], "elements": "Si O Si O O O O O O Si O O Si O O O Si O O O Si O O O Si O O O O O Si O Si Si Si Si Si Si O O O O O Si Si O O O Si O O Si O Si Si O O Si O Si O O O O Si O O O O O Si O O Hf O O O O O O O O Hf Hf O Hf O O Hf O O O O O O O O O Hf Hf Hf Hf Hf Hf Hf O Hf O O O O O Hf Hf Hf Hf O O O Hf O O O Hf O O O Hf O O O O O Hf Hf O O O O Hf O Hf O O Ra O O O Ta Ta Ra Ra Ra O O O O O O Ra O O Ra", "tags": "0010100110000100011111110000010100001110001101101101011001100100011011102112212211121121212121122212121112211112112122112222112222121221121212211111111111111111111", "positions_angstrom": [[4.132, 8.754, 5.897], [2.688, 8.373, 5.195], [10.06, 3.306, 11.723], [7.721, 10.191, 6.258], [8.56, 8.366, 12.279], [3.812, 10.216, 6.504], [1.936, 1.716, 6.015], [3.719, 3.13, 10.008], [3.278, 8.918, 12.526], [5.612, 3.394, 6.608], [0.353, 2.418, 8.105], [10.269, 0.332, 6.611], [8.254, 7.881, 8.432], [9.4, 3.015, 10.264], [8.756, 3.938, 7.867], [3.432, 5.638, 8.315], [9.342, 2.672, 8.698], [3.486, 4.775, 14.974], [2.108, 6.581, 12.064], [6.163, 2.627, 10.758], [3.314, 7.604, 11.608], [5.537, 5.095, 10.232], [6.882, 10.814, 11.822], [1.315, 6.08, 9.65], [0.407, 1.832, 6.566], [3.043, 1.366, 8.284], [9.001, 9.326, 8.415], [4.945, 4.82, 6.185], [0.233, 7.231, 5.516], [9.866, 7.131, 14.383], [9.237, 6.753, 5.955], [3.177, 7.882, 10.015], [8.638, 3.799, 6.24], [2.546, 6.866, 8.94], [3.883, 5.871, 6.76], [1.753, 7.31, 6.042], [0.939, 5.822, 11.174], [5.639, 1.287, 11.6], [2.191, 0.692, 13.277], [9.83, 2.774, 5.739], [2.514, 5.866, 5.865], [5.71, 3.415, 8.213], [0.053, 1.865, 12.342], [4.944, 5.152, 14.414], [7.04, 8.724, 6.039], [5.151, 1.64, 13.115], [9.121, 3.875, 12.852], [8.46, 1.379, 8.22], [5.281, 3.559, 9.77], [1.869, 1.168, 10.625], [4.424, 7.41, 6.785], [8.47, 7.028, 11.402], [5.634, 8.903, 5.234], [5.734, 5.713, 11.7], [1.14, 0.713, 11.992], [9.16, 6.843, 7.578], [8.917, 5.226, 5.527], [3.256, 1.564, 9.875], [8.003, 7.326, 9.894], [3.354, 1.25, 6.716], [6.888, 8.104, 7.56], [9.96, 6.399, 11.457], [7.098, 3.296, 5.943], [4.581, 2.198, 6.204], [8.854, 0.055, 7.37], [6.023, 4.081, 15.152], [4.43, 0.702, 10.61], [1.863, 7.658, 7.662], [7.267, 6.128, 12.014], [4.837, 7.082, 11.799], [2.629, 9.698, 13.828], [8.114, 7.74, 5.292], [8.61, 2.351, 24.729], [6.23, 2.27, 19.194], [7.743, 5.792, 21.042], [5.801, 2.349, 24.779], [8.611, 5.854, 24.726], [-0.495, 9.372, 21.194], [0.871, 4.1, 22.967], [3.366, 9.35, 24.73], [2.175, 9.284, 21.173], [8.703, 4.427, 16.181], [0.745, 9.219, 19.617], [9.905, 11.098, 24.355], [5.157, 4.006, 19.622], [3.483, 4.31, 20.684], [3.361, 2.356, 24.725], [4.774, 5.97, 21.054], [7.238, 2.351, 23.256], [4.47, 1.46, 19.386], [3.402, 7.599, 22.77], [7.411, 9.292, 21.126], [8.617, 9.352, 24.729], [6.388, 2.426, 17.215], [2.225, 7.781, 19.054], [3.358, 5.854, 24.73], [5.8, 5.849, 24.78], [3.396, 4.107, 22.77], [6.177, 5.834, 19.523], [4.655, 7.6, 24.356], [6.116, 9.15, 19.013], [1.99, 5.851, 23.254], [8.781, 3.863, 20.568], [8.698, 7.74, 20.734], [3.584, 7.65, 20.613], [6.121, 4.101, 22.966], [9.908, 7.6, 24.351], [2.416, 4.266, 18.979], [0.418, 9.778, 12.03], [9.832, 2.095, 20.169], [-0.113, 4.458, 19.58], [8.647, 4.099, 22.772], [1.133, 5.952, 18.906], [1.058, 2.628, 18.992], [7.238, 5.851, 23.255], [3.248, 11.064, 20.608], [8.65, 11.099, 22.772], [0.551, 5.851, 24.777], [7.438, 7.574, 19.174], [8.717, 10.907, 20.481], [0.551, 2.349, 24.783], [5.807, 9.352, 24.781], [6.124, 11.099, 22.964], [4.65, 4.101, 24.353], [7.128, 10.966, 19.202], [1.715, 11.053, 19.283], [6.126, 7.602, 22.969], [4.658, 11.099, 24.354], [0.874, 11.101, 22.967], [3.401, 11.097, 22.773], [9.573, 9.974, 18.838], [8.651, 7.602, 22.769], [4.565, 9.479, 20.392], [1.993, 9.352, 23.256], [1.987, 2.351, 23.256], [2.427, 2.474, 21.077], [2.202, 5.926, 21.05], [0.877, 7.602, 22.962], [6.285, 5.769, 17.457], [9.901, 4.099, 24.356], [0.998, 2.613, 17.161], [7.243, 9.351, 23.257], [0.558, 9.349, 24.779], [4.881, 7.368, 19.044], [3.69, 7.543, 16.479], [3.754, 9.823, 14.947], [8.961, 9.779, 14.642], [7.599, 4.049, 18.95], [10.015, 8.764, 13.56], [7.028, 4.196, 16.773], [6.135, 9.008, 13.57], [0.605, 4.731, 14.9], [7.856, 1.918, 13.841], [0.87, 6.252, 17.077], [5.993, 9.153, 17.152], [1.35, 8.901, 14.398], [5.154, 4.738, 12.837], [7.393, 2.337, 21.054], [0.904, 4.259, 11.584], [3.842, 2.029, 15.357], [-0.278, 7.314, 19.54], [5.396, 6.656, 14.696], [8.688, 7.742, 16.694]]}, "run_times": ["melt and quench of 2 cells with the learned potential PET-MAD, 64 runs (163 atoms): 2,093 to 5,482 s each on 4 vCPUs (AMD EPYC, Intel Xeon).", "r²SCAN relaxation, 128 runs (163 atoms): 359 to 2,235 s each on 16 vCPUs (AMD EPYC, Intel Xeon).", "HSE06 single point, 4 runs (163 atoms): 521 to 1,198 s each on 16 vCPUs (AMD EPYC, Intel Xeon)."]}